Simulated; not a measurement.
{"formula": "C10H20CuN2O4", "space_group": "P1", "property": "magnetic ground state among collinear orders", "method": {"name": "r²SCAN+rVV10", "program": "dft", "known_error": "On insulators without a U in our tests, it told rightly whether a magnet has a net moment or is an antiferromagnet in 124 of 135, missed measured ordered moments by 0.4 μB on average, and gave an order to 9 of 22 that really have none. Its competing phases and elements may have used any of our builds. Put on one zero, their energies agreed within 0.13 meV per atom in nine of ten, but about one magnetic run in fifty ended in another state."}, "notes": ["The moments are spins alone, and a site's is that within a sphere whose radius is about 0.4 of its atom's shortest bond.", "A label such as N1 counts that element's sites, in the structure's order.", "r²SCAN binds monovalent Cu in oxides too weakly against divalent Cu and the metal, by about 0.1 eV for each Cu atom in our test against measurement. So it makes Cu₂O unstable against CuO and Cu, though the real one is stable.", "Without a U, the gap in r²SCAN+rVV10 of a compound with moments on an open d shell can be several times too narrow."], "caution": "Some of these results are doubtful; see the notes after them.", "values": {"magnetic_order": "ferromagnetic", "kind_of_order_is_decided_in_this_method": false, "net_moment_μB_per_formula_unit": 1.0, "magnetisation_T": 0.041, "site_moments_μB": {"N1": 0.03, "N2": 0.03, "Cu": 0.65, "O2": 0.06, "O3": 0.06}, "list_of_orders": [{"order": "spins opposed in none of the Cu–Cu pairs at 4.80 Å, all at 5.15 Å and none at 11.94 Å", "energy_meV_per_magnetic_atom": -0.2}, {"order": "spins opposed in none of the Cu–Cu pairs at 4.80 Å, all at 5.15 Å and all at 11.94 Å", "energy_meV_per_magnetic_atom": -0.2}, {"order": "spins opposed in none of the Cu–Cu pairs at 4.80 Å, none at 5.15 Å and all at 11.94 Å", "energy_meV_per_magnetic_atom": 0.0}, {"order": "parallel spins", "energy_meV_per_magnetic_atom": 0}, {"order": "spins opposed in all of the Cu–Cu pairs at 4.80 Å, all at 5.15 Å and none at 11.94 Å", "energy_meV_per_magnetic_atom": 0.1}]}, "structure": {"cell": {"a": 4.801, "b": 5.146, "c": 11.941, "alpha": 80.03, "beta": 90.92, "gamma": 80.34}, "sites": [["N", "1a", -0.0048, 0.0004, -0.0007], ["N", "1a", 0.2357, 0.6142, 0.7972], ["H", "1a", 0.1073, 0.2383, 0.1771], ["H", "1a", 0.0728, 0.7657, 0.766], ["H", "1a", 0.1259, 0.8647, 0.5288], ["H", "1a", 0.1501, 0.8457, 0.0353], ["H", "1a", 0.2097, 0.8305, 0.3303], ["H", "1a", 0.2202, 0.0378, 0.6342], ["H", "1a", 0.2148, 0.4193, 0.6604], ["H", "1a", 0.273, 0.7435, 0.1957], ["H", "1a", 0.3753, 0.6989, 0.839], ["H", "1a", 0.4002, 0.0555, 0.5059], ["H", "1a", 0.4638, 0.486, 0.4749], ["H", "1a", 0.5886, 0.0776, 0.2996], ["H", "1a", 0.634, 0.4097, 0.25], ["H", "1a", 0.6936, 0.7373, 0.6641], ["H", "1a", 0.6368, 0.9708, 0.0994], ["H", "1a", 0.7365, 0.6772, 0.4622], ["H", "1a", 0.7902, 0.358, 0.5518], ["H", "1a", 0.862, 0.2069, 0.3606], ["H", "1a", 0.881, 0.9228, 0.9442], ["H", "1a", 0.9609, 0.6834, 0.2636], ["Cu", "1a", 0.1225, 0.3108, 0.9044], ["C", "1a", 0.1087, 0.8248, 0.2484], ["C", "1a", 0.3051, 0.9238, 0.5701], ["C", "1a", 0.3803, 0.4886, 0.7062], ["C", "1a", 0.5206, 0.6756, 0.6198], ["C", "1a", 0.5724, 0.2332, 0.7687], ["C", "1a", 0.6369, 0.5392, 0.5222], ["C", "1a", 0.6476, 0.3797, 0.0277], ["C", "1a", 0.747, 0.2073, 0.2809], ["C", "1a", 0.798, 0.0989, 0.0824], ["C", "1a", 0.9526, 0.1041, 0.1959], ["O", "1a", 0.4093, 0.4696, 0.0571], ["O", "1a", 0.4599, 0.1056, 0.8536], ["O", "1a", 0.7802, 0.5117, 0.951], ["O", "1a", 0.8144, 0.1571, 0.7397]], "relaxed_in": "r²SCAN+rVV10", "starting_structure": "a measured one from the Crystallography Open Database"}, "ground_state": {"method": "r²SCAN+rVV10", "program": "dft", "energy_above_hull_meV_per_atom": 96}, "notes_on_the_results": {"notes": ["By their coarse meshes of k-points, the list's energies can be several meV off.", "The lowest orders that were compared lie within 1 meV per magnetic atom of each other, so in this method the crystal would order only below about 10 K, if at all, unless other pairs of spins couple more strongly.", "Its volume ends 6% smaller than in the measured structure from which it began. The calculation leaves out thermal and zero-point expansion.", "The magnetic order is undecided, since the lowest states are too close to rank with confidence. One of them has opposed spins and no net moment, and the values are for another.", "No state is clearly lower than this one, of those found from nine collinear starts. The list's distances and energies, per Cu, are from rougher runs with fewer k-points, on the structure relaxed from parallel spins. With the full k-points, and relaxed only where that promised a gain, the best other state lies 0.2 meV per Cu lower. That is so slight that parallel spins are shown by convention. The gap depends on the order: in r²SCAN+rVV10 and on the same k-points, another state, with opposed spins and no net moment, has a gap that is 0.11 eV wider. The list leaves out further states, from +0.1 up."]}}